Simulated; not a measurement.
{"step": "HCHO* → CH2* + O*", "covered_by": "N(CH3)2*, 5 in the cell, or 4.5 a nm²", "face": "Mo(110)", "about": "Part of a network of reactions for the thermal atomic layer deposition of Mo on itself. The slab was cut from the crystal at rev-vdW-DF2's lattice (a = 3.149 Å), and is 6.7 Å thick, with its lowest 50% of atoms held. In rev-vdW-DF2's tests of this slab with Cl, CO and an adatom, a finer k-mesh than the energies' moved an energy of adsorption by up to 0.03 eV (1.5%), a wider cell (where the site was the same) by 0.02 eV (0.8%), and more held layers by 0.02 eV (0.9%), where the percentages are of those energies' mean size. ", "method": "Plane-wave PAW DFT in our DFT code. rev-vdW-DF2 made the structures and vibrations, from starts that learned potentials proposed, and r²SCAN+rVV10, optB88-vdW and RPBE are single points on those structures. optB88-vdW is close kin to rev-vdW-DF2, so their agreement shows little. RPBE has no dispersion, so it binds large fragments too weakly, to the slab and to each other. A star marks what is adsorbed. Energies are electronic, with no zero-point energy unless they say so. PET-MAD ran with D3 dispersion. The slab is Mo64, with its lowest 32 atoms held, in a cell of 1.12 nm² by 22.5 Å, with a dipole correction. Its k-mesh is 2×2 shifted for structures and 3×3 for energies, which are extrapolated from a Gaussian smearing of 0.2 eV. Each energy had a search for lower electronic states. rev-vdW-DF2's also tested for a magnet, and the other methods have spin only where it found one. In a bond or a structure the slab's atoms are marked (s) and the layer's (l), and z is from the slab's highest atom under the layer alone. Atoms count as bonded within 1.22 times the sum of their covalent radii plus 0.1 Å, and hollows of different stacking aren't told apart. Wavenumbers are with the slab held still, so by the reduced mass the stretch of a bond to one of its atoms is too low, by up to about half where that atom is much the lighter. The layer is held still too, so the stretch of a heavy atom's bond to one of its light atoms can be several times too low. The layer's copies are spectators, and whatever the equation names is added to them. Every structure has that same count, which stay whole on the slab but are arranged anew, and its energy is taken against the layer alone, as its own search arranged it, which needn't be the lowest way. What is added can squeeze the spectators into the rest of a small cell, which can cost more than on a wide face at this coverage. Only a metal atom that is added, bare or in a complex, may bond to spectators, and not if one of its ligands is their like. Any other bond to one counts as another species, and so as another step. Whether such a layer would form, or last at a process's temperature, isn't tested here. Each reactant and product is at its lowest found, in a cell of its own with the whole layer.", "the_layer_alone_in_rev-vdW-DF2": {"copies_by_their_bonds": {"N to 2 Mo": 3, "H to 1 Mo; N to 2 Mo": 2}}, "search": "The learned potential PET-MAD began 18 scans and 40 guesses with the bonds half made, tried tops in 112 further arrangements of the spectators, and refined the lowest. DFT tried 2 of its lowest paths, and a lower one may exist. Moves between sites, of the spectators too, are taken to be faster than the step.", "known_errors": ["Against 15 barriers of small molecules on Ru, Rh, Ir and NiAl, derived from measurements (three are those of functionals that match molecular beams, one of them RPBE), the mean absolute error was 0.41 eV (46% of the mean size) in rev-vdW-DF2, 0.50 (55%) in r²SCAN+rVV10, 0.35 (39%) in optB88-vdW and 0.16 (18%) in RPBE. On average rev-vdW-DF2 put the 7 from the gas 0.56 eV (77%) too low, the 5 splittings on the surface 0.29 eV (31%) too low and the 3 recombinations 0.28 eV (22%) too high. In rev-vdW-DF2, 29 differences between them of over 0.2 eV (0.87 on average) were 58% off, and 86% had the right sign. So rev-vdW-DF2 missed our pass mark (0.2 eV and 25%, with differences under 50% off and 85% right in sign). RPBE met it. Trends between faces are barely tested. No measured case had a halogen, a precursor or a large ligand, or was on Mo or a silicide.", "That check is of clean faces. Among spectators only two values were checked, water's binding among O on Ru and CO's barrier to burning among O on Rh (with 0.44 of a layer, against the measured 0.5), and the mean absolute error was 0.18 eV (20% of the mean size) in rev-vdW-DF2, 0.33 (37%) in r²SCAN+rVV10, 0.18 (21%) in optB88-vdW and 0.27 (30%) in RPBE. These are too few for a pass.", "A lower arrangement may exist. A fragment that is no step's reactant has seldom had such a start.", "Of 161 random states and tops on covered faces, a search twice as long from another seed found one lower by over 0.1 eV for 29 (18%), by 1.12 eV at most, and only a higher one for 25. It found one for 1 of the 2 that had none.", "In 14 random cases with no spin in the narrower cells, VASP's r²SCAN+rVV10 gave the saddles' heights over their two ends within 0.008 eV of this program's on average (1.0% of their mean size), and 0.04 eV at worst."], "outcome": "The top is a saddle that was converged on DFT's forces, with a negative curvature along its mode. DFT relaxations from its two sides gave the structures before and after it. Those could stop at 0.05 eV/Å, so either may be a shelf and no true minimum.", "top_above_the_reactants_eV": {"covered": {"rev-vdW-DF2": 0.72, "r²SCAN+rVV10": 0.82, "optB88-vdW": 0.78, "RPBE": 0.81, "range": "0.10 eV, 13% of their mean size (0.10 eV without RPBE)"}, "clean": {"rev-vdW-DF2": 0.41, "r²SCAN+rVV10": 0.47, "optB88-vdW": 0.39, "RPBE": 0.42}}, "top_above_the_free_molecule_eV": {"covered": {"rev-vdW-DF2": -1.15, "r²SCAN+rVV10": -1.32, "optB88-vdW": -1.17, "RPBE": 0.06, "range": "1.38 eV, 149% of their mean size (0.17 eV without RPBE)", "signs": "differ, but only by RPBE's"}, "clean": {"rev-vdW-DF2": -1.98, "r²SCAN+rVV10": -2.21, "optB88-vdW": -1.94, "RPBE": -1.14}}, "top_above_the_products_eV": {"covered": {"rev-vdW-DF2": 2.38, "r²SCAN+rVV10": 2.64, "optB88-vdW": 2.36, "RPBE": 2.25, "range": "0.39 eV, 16% of their mean size (0.28 eV without RPBE)"}, "clean": {"rev-vdW-DF2": 1.94, "r²SCAN+rVV10": 2.12, "optB88-vdW": 1.93, "RPBE": 1.92}}, "reaction_energy_eV": {"covered": {"rev-vdW-DF2": -1.65, "r²SCAN+rVV10": -1.82, "optB88-vdW": -1.58, "RPBE": -1.45, "range": "0.37 eV, 23% of their mean size (0.24 eV without RPBE)", "signs": "agree"}, "clean": {"rev-vdW-DF2": -1.52, "r²SCAN+rVV10": -1.65, "optB88-vdW": -1.54, "RPBE": -1.5}}, "rise_of_the_top_from_the_clean_face_eV": {"rev-vdW-DF2": 0.83, "r²SCAN+rVV10": 0.9, "optB88-vdW": 0.78, "RPBE": 1.2, "range": "0.42 eV, 45% of their mean size (0.12 eV without RPBE)", "signs": "agree"}, "rates": {"about": "By transition-state theory, at kT/h over the highest in free energy of the top and the two sides, with no tunnelling, diffusion or count of equivalent paths. Where two fragments meet, a constant is per site, and is to be multiplied by both coverages. The adsorbate's atoms vibrate harmonically on a rigid slab, with imaginary modes and those under 50 cm⁻¹ raised to that, which understates the entropy of what is loosely bound. They leave out the layer's own vibrations and the entropy of its arrangements.", "°C": [200, 300, 400], "forward": {"rev-vdW-DF2_zero_point_change_to_the_top_eV": -0.1, "rev-vdW-DF2_prefactor_over_the_top_at_300_°C_per_s": "8.0e+12", "log10_rate_constant_per_s": {"rev-vdW-DF2": [6.2, 7.4, 8.3], "r²SCAN+rVV10": [5.2, 6.6, 7.6], "optB88-vdW": [5.7, 7.0, 7.9], "RPBE": [5.3, 6.7, 7.7], "range": [1.0, 0.8, 0.7], "range_without_RPBE": [1.0, 0.8, 0.7]}}, "backward": {"rev-vdW-DF2_zero_point_change_to_the_top_eV": 0.0, "rev-vdW-DF2_prefactor_over_the_top_at_300_°C_per_s": "1.2e+13", "log10_rate_constant_per_s": {"rev-vdW-DF2": [-12.4, -7.9, -4.7], "r²SCAN+rVV10": [-15.2, -10.2, -6.7], "optB88-vdW": [-12.1, -7.7, -4.6], "RPBE": [-11.0, -6.8, -3.8], "range": [4.2, 3.4, 2.9], "range_without_RPBE": [3.1, 2.5, 2.1]}}, "from_the_gas": {"about": "Of an ideal gas that is trapped at every collision, and then either leaves or takes this step, on 15 sites a nm². It assumes a free way to where the path begins, which may be a ready hole in the layer, so the real chance may be orders of magnitude lower.", "collisions_per_site_and_s_at_10_Pa": [15000.0, 13000.0, 12000.0], "log10_chance_per_collision_if_the_way_in_is_free": {"rev-vdW-DF2": [0.0, 0.0, 0.0], "r²SCAN+rVV10": [0.0, 0.0, 0.0], "optB88-vdW": [0.0, 0.0, 0.0], "RPBE": [-4.7, -4.5, -4.4], "range": [4.7, 4.5, 4.4], "range_without_RPBE": [0.0, 0.0, 0.0]}}}, "in_rev-vdW-DF2": {"apart": {"HCHO*": "C to 1 Mo; O to 3 Mo", "CH2*": "C to 3 Mo; H to 1 Mo", "O*": "O to 3 Mo"}, "along_the_path": {"before": {"eV_against_the_top_on_the_structures_mesh": -0.7, "parting_C1–O4_Å": 1.4, "bonded": "C to 2 Mo; H to 1 Mo; O to 2 Mo"}, "top": {"eV_against_the_top_on_the_structures_mesh": 0.0, "parting_C1–O4_Å": 1.87, "bonded": "C to 2 Mo; H to 1 Mo; O to 2 Mo"}, "after": {"eV_against_the_top_on_the_structures_mesh": -1.95, "parting_C1–O4_Å": 3.1, "bonded": "C to 3 Mo; H to 1 Mo; O to 3 Mo"}}, "at_the_top": {"bonds_to_the_slab_Å": {"C1–Mo(s)": [2.13, 2.24], "H3–Mo(s)": [2.08], "O4–Mo(s)": [2.03, 2.09]}, "own_bonds_Å": {"C1–H2": 1.1, "C1–H3": 1.14}, "bader_charge_e": -1.25, "bader_charges_e": {"C1": -0.38, "H2": 0.05, "H3": 0.01, "O4": -0.93}, "work_function_eV": {"the_layer_alone": 3.08, "with_it": 3.12}, "wavenumbers_cm-1": "598i 158 274 308 484 506 544 652 903 1322 2594 3015", "to_the_nearest_spectators_Å": ["H3–H(l) 2.11", "H2–H(l) 2.37", "O4–H(l) 2.80"], "structure_Å": "C1 0.00 0.00 1.34; H2 -0.61 0.20 2.23; H3 0.81 -0.74 1.64; O4 1.06 1.54 1.35; Mo(s) 0.75 -1.23 -0.37; Mo(s) -0.20 1.42 -0.24; Mo(s) 2.55 1.35 -0.11; H(l) 2.29 -2.09 2.28; H(l) -2.82 0.48 3.03; H(l) 1.78 4.19 1.89"}}, "doubts": ["The barrier to getting through the layer from the gas has no estimate here, and may be what limits this step."], "run_times": ["a search for a fragment's layers with the learned potential PET-MAD (136 atoms): 2,316 s on 16 vCPUs (AMD EPYC).", "anneals by molecular dynamics, and relaxations with a learned potential, and not DFT (109 atoms): 113 s on one shared H100.", "relaxations with a learned potential, and not DFT (109 atoms): 2 s on one shared H100.", "rev-vdW-DF2 relaxation of a slab in our DFT code, 5 runs (109 atoms): 74 to 183 s each on 16 vCPUs (AMD EPYC).", "rev-vdW-DF2 single point on a slab in our DFT code, with a search for lower electronic states, 4 runs (109 to 113 atoms): 26 to 722 s each on 16 vCPUs (AMD EPYC, Intel Xeon).", "a search for a fragment's poses with the learned potential PET-MAD (68 atoms): 79 s on 16 vCPUs (AMD EPYC).", "a search for a step's saddles with the learned potential PET-MAD, 2 runs (68 to 113 atoms): 536 to 3,394 s each on 16 vCPUs (AMD EPYC, Intel Xeon).", "a search for a fragment's poses among spectators with the learned potential PET-MAD (113 atoms): 1,103 s on 16 vCPUs (Intel Xeon).", "rev-vdW-DF2 search for a saddle and its ends in our DFT code, with the learned potential PET-MAD choosing the steps (113 atoms): 4,528 s on 16 vCPUs (Intel Xeon).", "r²SCAN+rVV10 single point on a slab in our DFT code, with a search for lower electronic states, 2 runs (109 to 113 atoms): 159 to 165 s each on 16 vCPUs (AMD EPYC).", "optB88-vdW single point on a slab in our DFT code, with a search for lower electronic states, 2 runs (109 to 113 atoms): 46 to 67 s each on 16 vCPUs (AMD EPYC).", "RPBE single point on a slab in our DFT code, with a search for lower electronic states, 2 runs (109 to 113 atoms): 50 to 58 s each on 16 vCPUs (AMD EPYC).", "rev-vdW-DF2 force constants of an adsorbate by finite differences in our DFT code (113 atoms): 477 s on 16 vCPUs (AMD EPYC)."]}